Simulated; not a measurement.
{"formula": "Ba2Ag2AsP", "space_group": "P-6m2", "property": "infrared spectrum", "method": {"name": "r²SCAN+rVV10, from the harmonic vibrations at Γ and the Born charges, with the response to a field in r²SCAN", "program": "dft", "known_error": "In our tests of r²SCAN on 200 measured infrared and Raman lines of 41 crystals, half of the frequencies were within 1.6% and nine in ten within 7%, soft ones worst, but no intensity was compared with a measurement."}, "notes": ["Only a few kinds of bond are examined in naming a mode's motion, so it may also stretch others.", "The lines are at their harmonic, transverse frequencies. Stability away from Γ wasn't calculated. Intensities are areas, averaged over directions and for a mole of the formula as it's written. A relative one has the largest as 100, and is null where symmetry forbids the line. Brackets give the direction of the field that is absorbed. Only the main shares of the kinetic energy are given."], "caution": "The crystal's structure or ground state is in some doubt; see the notes after the results.", "structure": {"cell": {"a": 4.548, "c": 8.881}, "sites": [["Ba", "2g", 0, 0, 0.2468], ["Ag", "1c", "1/3", "2/3", 0], ["Ag", "1f", "2/3", "1/3", 0.5], ["As", "1d", "1/3", "2/3", 0.5], ["P", "1e", "2/3", "1/3", 0]], "relaxed_in": "r²SCAN+rVV10", "starting_structure": "a calculated one from the Open Quantum Materials Database"}, "values": {"infrared_active_lines": 8, "strongest_line_cm-1": 203, "its_intensity_km_per_mol": 725, "total_intensity_km_per_mol": 1873, "highest_polar_longitudinal_frequency_cm-1": 231, "lines": [{"frequency_cm-1": 71, "symmetry": "E″", "relative_intensity": null, "raman_active": true, "kinetic_energy": "Ba 100%"}, {"frequency_cm-1": 71, "symmetry": "E′ (⊥ c)", "relative_intensity": 0, "raman_active": true, "kinetic_energy": "Ag 78%, As 16%"}, {"frequency_cm-1": 80, "symmetry": "A2″ (∥ c)", "relative_intensity": 9, "raman_active": false, "kinetic_energy": "Ag 67%, As 28%"}, {"frequency_cm-1": 86, "symmetry": "A2″ (∥ c)", "relative_intensity": 11, "raman_active": false, "kinetic_energy": "Ag 60%, As 37%"}, {"frequency_cm-1": 97, "symmetry": "E′ (⊥ c)", "relative_intensity": 21, "raman_active": true, "kinetic_energy": "Ba 52%, Ag 42%"}, {"frequency_cm-1": 110, "symmetry": "A2″ (∥ c)", "relative_intensity": 27, "raman_active": false, "kinetic_energy": "Ba 53%, Ag 36%"}, {"frequency_cm-1": 129, "symmetry": "A1′", "relative_intensity": null, "raman_active": true, "kinetic_energy": "Ba 100%"}, {"frequency_cm-1": 158, "symmetry": "A2″ (∥ c)", "relative_intensity": 23, "raman_active": false, "kinetic_energy": "P 87%"}, {"frequency_cm-1": 175, "symmetry": "E′ (⊥ c)", "relative_intensity": 66, "raman_active": true, "kinetic_energy": "As 65%, Ag 33%", "motion": "stretches Ag–As"}, {"frequency_cm-1": 203, "symmetry": "E′ (⊥ c)", "relative_intensity": 100, "raman_active": true, "kinetic_energy": "P 87%", "motion": "stretches Ag–P"}]}, "ground_state": {"method": "r²SCAN+rVV10", "program": "dft", "energy_above_hull_meV_per_atom": 4, "magnetic_order": "none"}, "notes_on_the_results": {"notes": ["By symmetry, the optical modes are A1′ + E″, seen in Raman spectra alone; 4A2″, seen in infrared spectra alone; and 4E′, seen in both Raman and infrared spectra.", "The Born charges, as means over directions and each element's atoms, are 2.67 for Ba, 0.66 for Ag, −3.27 for As and −3.39 for P. A line's dipole needn't follow from the mean Born charges, since their principal values run from −0.32 to 1.13 for Ag.", "The remaining notes are on the crystal's structure and ground state.", "In r²SCAN+rVV10, a gap as narrow as this crystal's is often half the real one, or less."]}, "run_times": {"this_property": ["r²SCAN+rVV10 finite-difference Γ-point phonons with their ground state (6 atoms, 320 k-points): 46 s on 16 vCPUs (AMD EPYC).", "r²SCAN DFPT permittivity and Born charges with their ground state (6 atoms, 320 k-points, further k-points of its own for the field's response): 43 s on 16 vCPUs (AMD EPYC).", "Together these used 24 vCPU-minutes."]}}